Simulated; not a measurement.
{"step": "SiCl2OCH3* → CH3O* + SiCl2*", "face": "NbSi₂(10-12)", "about": "Part of a network of reactions for the thermal atomic layer deposition of NbSi2 on itself. The slab was cut from the crystal at rev-vdW-DF2's lattice (a = 4.810, c = 6.607 Å), and is 7.6 Å thick, with its lowest 52% of atoms held and Si outermost. In rev-vdW-DF2 it had the lowest surface energy, by only 1 to 3%, of 24 endings of 6 low-index faces that aren't polar, each in its smallest cell, at chemical potentials midway between those of the film's equilibria with its two neighbouring solids. In rev-vdW-DF2's tests of this slab with Cl, CO and an adatom, a finer k-mesh than the energies' moved an energy of adsorption by up to 0.006 eV (0.5%), a wider cell (where the site was the same) by 0.01 eV (1.0%), and more held layers by 0.03 eV (2.5%), where the percentages are of those energies' mean size.", "method": "Plane-wave PAW DFT in our DFT code. rev-vdW-DF2 made the structures and vibrations, from starts that learned potentials proposed, and r²SCAN+rVV10, optB88-vdW and RPBE are single points on those structures. optB88-vdW is close kin to rev-vdW-DF2, so their agreement shows little, and RPBE has no dispersion, so it binds large fragments too weakly. A star marks what is adsorbed. Each fragment is alone in its cell on a clean face, where a film that grows is crowded and rough. Energies are electronic, with no zero-point energy unless they say so. The slab is Nb27Si60, with its lowest 45 atoms held, in a cell of 1.53 nm² by 25 Å, with a dipole correction. Its k-mesh is 2×2 shifted for structures and 3×3 shifted for energies, which are extrapolated from a Gaussian smearing of 0.2 eV. Each energy had a search for lower electronic states. rev-vdW-DF2's also tested for a magnet, and the other methods have spin only where it found one. Wavenumbers are with the slab held still, so by the reduced mass the stretch of a bond to one of its atoms is too low, by up to about half where that atom is much the lighter. Reactants and products are each at their lowest found, and apart, from runs that aren't among those timed here. Atoms count as bonded within 1.22 times the sum of their covalent radii plus 0.1 Å, and hollows of different stacking aren't told apart.", "search": "The learned potential PET-MAD began 18 scans and 40 guesses with the bonds half made, and refined the lowest, which it also tried at 24 other places. Another learned potential climbed from 32 copies of the lowest tops. DFT tried 4 of the lowest paths, and a lower one may exist. Moves between sites and conformers are taken to be faster than the step. One calculator jumped between all these structures, which is the likely cause of any warning on its trajectory's energy.", "known_errors": ["Against 15 barriers of small molecules on Ru, Rh, Ir and NiAl, derived from measurements (three are those of functionals that match molecular beams, one of them RPBE), the mean absolute error was 0.41 eV (46% of the mean size) in rev-vdW-DF2, 0.50 (55%) in r²SCAN+rVV10, 0.35 (39%) in optB88-vdW and 0.16 (18%) in RPBE. On average rev-vdW-DF2 put the 7 from the gas 0.56 eV (77%) too low, the 5 splittings on the surface 0.29 eV (31%) too low and the 3 recombinations 0.28 eV (22%) too high. In rev-vdW-DF2, 29 differences between them of over 0.2 eV (0.87 on average) were 58% off, and 86% had the right sign. So rev-vdW-DF2 missed our pass mark (0.2 eV and 25%, with differences under 50% off and 85% right in sign). RPBE met it. Trends between faces are barely tested. No measured case had a halogen, a precursor or a large ligand, or was on Mo or a silicide.", "A random 162 steps were searched again on PET-MAD alone, about three times as hard and from another seed. In rev-vdW-DF2 its top was over 0.1 eV lower (about 14% of a typical barrier) in 24, and that much higher in 11. Only 10 of the lower ones were converged saddles that lead to the products, and those were at most 0.5 eV lower.", "As a test of the program alone, VASP made r²SCAN+rVV10 single points on the same structures for 1099 steps of smaller fragments without spin. Its barriers differed from our DFT code's by a mean 0.004 eV (0.6% of their mean size), and by at most 0.03."], "outcome": "The top is a saddle that was converged on DFT's forces, with a negative curvature along its mode. DFT relaxations from its two sides gave the structures before and after it. Those could stop at 0.05 eV/Å, so either may be a shelf and no true minimum.", "top_above_the_reactants_eV": {"rev-vdW-DF2": 0.5, "r²SCAN+rVV10": 0.61, "optB88-vdW": 0.48, "RPBE": 0.39, "range": "0.22 eV, 44% of their mean size (0.13 eV without RPBE)"}, "reaction_energy_eV": {"rev-vdW-DF2": 0.14, "r²SCAN+rVV10": 0.17, "optB88-vdW": 0.15, "RPBE": 0.16, "range": "0.03 eV, 19% of their mean size (0.03 eV without RPBE)", "signs": "agree"}, "rates": {"about": "By transition-state theory, at kT/h over the highest in free energy of the top and the two sides, with no tunnelling, diffusion or count of equivalent paths. Where two fragments meet, a constant is per site, and is to be multiplied by both coverages. The adsorbate's atoms vibrate harmonically on a rigid slab, with imaginary modes and those under 50 cm⁻¹ raised to that, which understates the entropy of what is loosely bound.", "°C": [200, 300, 400], "forward": {"rev-vdW-DF2_zero_point_change_to_the_top_eV": -0.03, "rev-vdW-DF2_prefactor_over_the_top_at_300_°C_per_s": "9.4e+12", "log10_rate_constant_per_s": {"rev-vdW-DF2": [7.9, 8.8, 9.5], "r²SCAN+rVV10": [6.8, 7.9, 8.7], "optB88-vdW": [8.2, 9.0, 9.7], "RPBE": [9.1, 9.8, 10.3], "range": [2.3, 1.9, 1.6], "range_without_RPBE": [1.4, 1.1, 1.0]}}, "backward": {"rev-vdW-DF2_zero_point_change_to_the_top_eV": -0.02, "rev-vdW-DF2_prefactor_over_the_top_at_300_°C_per_s": "3.8e+12", "log10_rate_constant_per_s": {"rev-vdW-DF2": [8.9, 9.6, 10.0], "r²SCAN+rVV10": [8.1, 8.9, 9.5], "optB88-vdW": [9.2, 9.8, 10.3], "RPBE": [10.2, 10.7, 11.0], "range": [2.1, 1.8, 1.5], "range_without_RPBE": [1.1, 0.9, 0.8]}}}, "in_rev-vdW-DF2": {"apart": {"SiCl2OCH3*": "O to 1 Si; Si to 1 Nb and 1 Si", "CH3O*": "O to 1 Nb and 1 Si", "SiCl2*": "Si to 1 Nb and 1 Si"}, "along_the_path": {"before": {"eV_against_the_top_on_the_structures_mesh": -0.48, "parting_O5–Si6_Å": 1.84, "bonded": "O to 1 Si; Si to 1 Nb and 1 Si"}, "top": {"eV_against_the_top_on_the_structures_mesh": 0.0, "parting_O5–Si6_Å": 3.42, "bonded": "O to 1 Si; Si to 1 Nb and 1 Si"}, "after": {"eV_against_the_top_on_the_structures_mesh": -0.09, "parting_O5–Si6_Å": 3.57, "bonded": "O to 1 Si; Si to 1 Nb and 1 Si"}}, "at_the_top": {"bonds_to_the_slab_Å": {"O5–Si(s)": [1.66], "Si6–Nb(s)": [2.52], "Si6–Si(s)": [2.6]}, "own_bonds_Å": {"C1–H2": 1.1, "C1–H3": 1.1, "C1–H4": 1.1, "C1–O5": 1.42, "Si6–Cl7": 2.08, "Si6–Cl8": 2.08}, "bader_charge_e": -1.0, "bader_charges_e": {"C1": 0.51, "H2": 0.03, "H3": 0.01, "H4": 0.01, "O5": -1.36, "Si6": 1.26, "Cl7": -0.72, "Cl8": -0.73}, "work_function_eV": {"clean": 4.98, "with_it": 4.99}, "d_band_centre_of_the_bonded_atoms_when_clean_eV": 0.64, "largest_move_of_a_slab_atom_Å": 0.37, "wavenumbers_cm-1": "89i 19 43 68 79 103 107 118 132 191 239 240 500 507 530 1055 1130 1144 1422 1433 1440 2890 2951 3011", "structure_Å": "C1 0.00 0.00 2.50; H2 -0.05 -0.55 3.45; H3 0.95 -0.25 1.98; H4 -0.02 1.08 2.70; O5 -1.12 -0.39 1.72; Si6 -4.04 1.40 1.68; Cl7 -4.06 -0.24 2.95; Cl8 -4.81 2.91 2.89; Si(s) -1.50 -0.04 0.14; Nb(s) -3.35 1.63 -0.73; Si(s) -5.74 0.45 -0.05"}}, "run_times": ["a search for a fragment's poses with the learned potential PET-MAD (95 atoms): 584 s on 16 vCPUs (AMD EPYC).", "a search for a step's saddles with the learned potential PET-MAD (95 atoms): 1,550 s on 16 vCPUs (Intel Xeon).", "rev-vdW-DF2 search for a saddle and its ends in our DFT code, with the learned potential PET-MAD choosing the steps, 2 runs (95 atoms): 689 to 1,971 s each on 16 vCPUs (Intel Xeon).", "rev-vdW-DF2 relaxation of a slab in our DFT code (87 atoms): 33 s on 16 vCPUs (AMD EPYC).", "rev-vdW-DF2 single point on a slab in our DFT code, with a search for lower electronic states, 3 runs (87 to 95 atoms): 16 to 213 s each on 16 vCPUs (AMD EPYC).", "r²SCAN+rVV10 single point on a slab in our DFT code, with a search for lower electronic states, 2 runs (87 to 95 atoms): 89 to 153 s each on 16 vCPUs (AMD EPYC).", "optB88-vdW single point on a slab in our DFT code, with a search for lower electronic states, 2 runs (87 to 95 atoms): 48 to 51 s each on 16 vCPUs (AMD EPYC).", "RPBE single point on a slab in our DFT code, with a search for lower electronic states, 2 runs (87 to 95 atoms): 24 to 53 s each on 16 vCPUs (AMD EPYC).", "searches for saddles and their ends with a learned potential, and not DFT (95 atoms): 20 s on one shared H100.", "rev-vdW-DF2 force constants of an adsorbate by finite differences in our DFT code, 2 runs (95 atoms): 386 to 510 s each on 16 vCPUs (AMD EPYC)."]}